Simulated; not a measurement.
{"formula": "Na5InO4", "space_group": "Pbca", "property": "Bader charges", "method": {"name": "r²SCAN, with Bader's analysis of the density", "program": "our DFT code", "known_error": "In our tests on over 100 crystals, our DFT code's and VASP's mean charges of an element differed by 0.01 e in the median, and by about 0.3 e at most, in perchlorates, where our DFT code's match a calculation with all the electrons."}, "notes": ["A Bader charge is not an oxidation state: in a salt it's usually smaller, and in an alloy it also counts how the atoms share the space.", "Our own script averages the atoms' charges, and gives any maximum of the density on a bond between two like atoms of a non-metal or metalloid to those atoms.", "The remaining notes are on the crystal's structure and ground state.", "The gap of an oxide of Zn, Cd, In or tetravalent Sn in r²SCAN is often half the real one."], "structure": {"cell": {"a": 10.526, "b": 10.728, "c": 10.664}, "sites": [["Na", "8c", 0.0952, 0.1472, 0.1249], ["Na", "8c", 0.1032, 0.6616, 0.881], ["Na", "8c", 0.1323, 0.6184, 0.1502], ["Na", "8c", 0.1425, 0.103, 0.3871], ["Na", "8c", 0.1668, 0.6176, 0.6068], ["In", "8c", 0.1153, 0.1215, 0.8527], ["O", "8c", 0.0005, 0.2438, 0.9569], ["O", "8c", 0.0104, 0.5118, 0.7475], ["O", "8c", 0.2322, 0.2432, 0.753], ["O", "8c", 0.2376, 0.0439, 0.9856]], "relaxed_in": "r²SCAN", "starting_structure": "a calculated one from the Materials Project"}, "values": {"mean_charges_e": {"Na": 0.85, "In": 1.65, "O": -1.47}, "mean_basin_volumes_Å3": {"Na": 9.3, "In": 17.4, "O": 21.7}}, "ground_state": {"method": "r²SCAN", "program": "our DFT code", "energy_above_hull_meV_per_atom": 0, "magnetic_order": "none"}, "run_times": {"this_property": ["Our DFT code, r²SCAN single point with Bader charges (80 atoms, 36 k-points): 32 s on 16 vCPUs (AMD EPYC)."]}}